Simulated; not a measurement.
{"formula": "Sr3GeCl2", "space_group": "Immm", "property": "spin–orbit splittings at the band edges", "method": {"name": "r²SCAN with spin–orbit coupling", "program": "dft", "known_error": "In our tests on 11 semiconductors with no atom heavier than tellurium, r²SCAN's split-off energies were typically 5% under the measured ones (in Carrier and Wei, arXiv:cond-mat/0403409), while its gaps are usually too narrow, and its spin splittings have had only one test against measurement (Sakano et al., arXiv:1205.3005)."}, "notes": ["The bands, and so the gap, were made self-consistent with spin–orbit coupling, with no atom moved.", "The crystal has an inversion, which with time reversal keeps every level twofold, so no band's spins are split.", "Coordinates of k are in the reciprocal axes of the conventional cell."], "caution": "The crystal's structure or ground state is in some doubt; see the notes after the results.", "values": {"r²SCAN_gap_without_the_coupling_eV": 0.11, "r²SCAN_gap_with_the_coupling_eV": 0.1, "valence_top_at": "Γ", "conduction_bottom_at": "zone-boundary point k = (0, 0, 1)", "valence_spin_splitting_meV": 0, "valence_spin_splitting_coefficient_α_eV_Å": 0, "conduction_spin_splitting_meV": 0, "conduction_spin_splitting_coefficient_α_eV_Å": 0}, "structure": {"cell": {"a": 4.535, "b": 6.142, "c": 13.213}, "sites": [["Sr", "2a", 0, 0, 0], ["Sr", "4i", 0, 0, 0.3465], ["Ge", "2d", 0.5, 0, 0.5], ["Cl", "4j", 0.5, 0, 0.1732]], "relaxed_in": "r²SCAN+rVV10", "starting_structure": "a calculated one, made by putting other elements into a structure from the Materials Project or the Crystallography Open Database and relaxing it with the learned potential PET-OMat"}, "ground_state": {"method": "r²SCAN+rVV10", "program": "dft", "energy_above_hull_meV_per_atom": 32, "magnetic_order": "none"}, "notes_on_the_results": {"notes": ["Without the coupling, neither edge is a threefold level that lies clear of the other bands, so no split-off energy is given.", "The remaining notes are on the crystal's structure and ground state.", "In r²SCAN+rVV10, a gap as narrow as this crystal's is often half the real one, or less."]}, "run_times": {"this_property": ["r²SCAN single point, 2 runs (6 atoms): 7 s (48 k-points) and 12 s (192 k-points) on 4 vCPUs (Intel Xeon).", "r²SCAN single point with band energies, 2 runs (6 atoms, 135 k-points): 8 s (bands at 9 k-points) and 17 s (bands at 110 k-points) on 4 vCPUs (Intel Xeon).", "r²SCAN+SOC single point with band energies (6 atoms, 72 k-points, with a search for the band edges over many further k-points): 10 s on 16 vCPUs (Intel Xeon).", "Together these used 5.6 vCPU-minutes."]}}